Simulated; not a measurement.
{"formula": "ErNi5Si3", "space_group": "Pnma", "property": "orbital make-up of the electronic states", "method": {"name": "r²SCAN, with Löwdin's projections of the states", "program": "our DFT code", "known_error": "In our tests on 61 crystals, our DFT code and VASP agreed within 0.05 eV on a centre and 1 point on a share nine times in ten, but another choice of orbitals often changes a share by 10 to 60% of itself, and typically moves a centre by 0.1 eV, or by 0.3 for an early metal's d and 0.7 for a metal's p."}, "notes": ["Our DFT code projects the states on free atoms' orbitals, made orthogonal by Löwdin's method, and our own script averages over energy, so counts and shares are approximate.", "A shell's centre is the mean energy of the middle 80% of its filled states, over all its element's atoms, and its marks are the means around their 10% and 90% points. Its count includes its share of the bonds, so a formally empty shell has one too.", "Energies are from the Fermi level, and states are counted down to −12 eV, or −17 for Er 5d and Si 3p. A shell may have gaps between its marks, so its centre is a mean and needn't be a level. Weight in a distant band can pull a mark far out, and the centre too.", "Densities of states are of both spins, and are converged to about 5%, except beside narrow peaks and in dips. Those at the Fermi level are averaged over about 0.1 eV, so beside a steep edge they take in its tail.", "The rest of the states lies in shells that aren't named, such as most elements' outer s, or in no orbital, as between the atoms. Most metals' empty p shells aren't projected on, so their neighbours' counts and shares take in part of that weight.", "The d shell of Er is wide enough to take in part of the neighbours' states, so its weight in the filled states and at the Fermi level can be too high.", "The remaining notes are on the crystal's structure and ground state.", "Er is calculated as trivalent, with its 4f electrons held in the core, so their moment and levels are left out. Its PAW file is pslibrary's, regenerated with an added f projector that was set by agreement with VASP."], "values": {"filled_shells": {"Er 5d": {"electrons_per_atom": 2.4, "centre_eV": -3.26, "lower_mark_eV": -8.2, "upper_mark_eV": -0.5}, "Ni 3d": {"electrons_per_atom": 8.9, "centre_eV": -2.42, "lower_mark_eV": -4.2, "upper_mark_eV": -1.1}, "Si 3p": {"electrons_per_atom": 3.1, "centre_eV": -4.22, "lower_mark_eV": -6.8, "upper_mark_eV": -1.2}}, "states_at_the_fermi_level_per_eV_per_atom": 0.43, "mean_states_per_eV_per_atom_in_ranges_from_the_fermi_level": {"−1.5 to 0 eV": 0.76, "−0.3 to 0 eV": 0.47, "0 to 0.3 eV": 0.47, "0 to 1.5 eV": 0.38}, "shares_at_the_fermi_level_percent": {"Ni 3d": 56, "Si 3p": 22, "Er 5d": 13, "the rest": 9}, "states_at_the_fermi_level_per_eV_per_atom_of_its_element": {"Er 5d": 0.51, "Ni 3d": 0.43, "Si 3p": 0.29}}, "structure": {"cell": {"a": 18.505, "b": 3.748, "c": 6.564}, "sites": [["Er", "4c", 0.144, 0.25, 0.1232], ["Ni", "4c", 0.0153, 0.25, 0.3842], ["Ni", "4c", 0.1153, 0.25, 0.6447], ["Ni", "4c", 0.2935, 0.25, 0.9319], ["Ni", "4c", 0.3006, 0.25, 0.3166], ["Ni", "4c", 0.4945, 0.25, 0.6338], ["Si", "4c", 0.2378, 0.25, 0.6233], ["Si", "4c", 0.414, 0.25, 0.9191], ["Si", "4c", 0.4257, 0.25, 0.3448]], "relaxed_in": "r²SCAN", "starting_structure": "a calculated one from the Materials Project"}, "ground_state": {"method": "r²SCAN", "program": "our DFT code", "energy_above_hull_meV_per_atom": 0, "magnetic_order_without_4f_moments": "none"}, "notes_on_the_results": {"notes": ["Within 1.5 eV of the Fermi level the density of states, per eV and atom and averaged over about 0.1 eV, is highest (1.83) at the lower end of that range. Within 1.5 eV of the Fermi level it is lowest (0.22) at the upper end of that range."]}, "run_times": {"this_property": ["Our DFT code, r²SCAN single point with density of states (36 atoms, 180 k-points, 720-point k-mesh for the density of states): 9.7 min on 16 vCPUs (Intel Xeon)."]}}